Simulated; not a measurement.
{"formula": "SiSe2", "space_group": "Ibam", "property": "relaxed structure and ground state", "method": {"name": "PBE+D3", "program": "dft", "in_general": "The crystal is relaxed with density functional theory in a plane-wave PAW code, using PBE+D3, with spin. That is PBE, a GGA functional, with the D3(BJ) correction for dispersion forces. DFT starts from a learned potential's guess (PET-MAD or PET-OMat) where that lies near the starting structure, and from the starting structure too where the guess goes far. A few collinear magnetic orders are tried wherever a moment survives, and the relaxation keeps the starting symmetry unless such an order lowers it. All this is at 0 K, for perfectly ordered crystals, without zero-point energy, spin–orbit coupling or a Hubbard U."}, "values": {"volume_Å3_per_atom": 27.03, "density_g_per_cm3": 3.81, "formation_energy_eV_per_atom": -0.386, "band_gap_eV": 1.48, "least_direct_gap_eV": 1.77, "magnetic_order": "none"}, "structure": {"cell": {"a": 5.859, "b": 9.484, "c": 5.838}, "sites": [["Si", "4a", 0, 0, 0.25], ["Se", "8j", 0.2227, 0.1263, 0]], "relaxed_in": "PBE+D3", "starting_structure": "a measured one from the Crystallography Open Database", "before_relaxation": {"space_group": "Ibam", "cell": {"a": 5.998, "b": 9.669, "c": 5.851}, "sites": [["Si", "4a", 0, 0, 0.25], ["Se", "8j", 0.2116, 0.1234, 0]]}}, "measured": ["Measured at an unlisted temperature: a = 5.998 Å, b = 9.669 Å and c = 5.851 Å (Peters and Krebs, Acta Crystallographica B 38, 1270, 1982; COD 2107125). The relaxed volume is 4.4% smaller. In the measured cell, the relaxed fractional coordinates put every atom within 0.08 Å of its measured place."], "notes_on_the_results": {"notes": ["Relaxed SiSe₂: space group Ibam, 6 atoms in the primitive cell, 27.03 Å³ per atom, 3.81 g/cm³", "Neighbours: Si has 4 Se at 2.30 Å [SiSe₄ tetrahedron, angles 101 to 117°]. Se has 2 Si at 2.30 Å (79° apart). The shortest Si–Si distance is 2.92 Å.", "The strongest bonds, judged by their lengths, form chains, and the shortest contact between those is Se–Se at 3.75 Å.", "Formation energy: −0.386 eV per atom, from Si (space group Fd-3m) and trigonal Se (space group P3_121).", "Magnetism: no moments survive from a start with parallel spins.", "Band gap (PBE+D3): 1.48 eV, indirect, from a point near k = (0.59, 0, 0) to the zone-boundary point k = (0, 1, 0). The least direct gap is 1.77 eV, at the zone-boundary point k = (0, 1, 0). Here k is in the reciprocal axes of the conventional cell."]}, "run_times": {"this_calculation": ["PBE+D3 single point (6 atoms, 48 k-points, spin-polarised): 4 s on 4 vCPUs (AMD EPYC).", "PBE+D3 relaxation, 3 runs (6 atoms): from 10 s (48 k-points, 9 steps) to 19 s (245 k-points, 7 steps) on 4 vCPUs (Intel Xeon), summing to 39 s.", "PBE+D3 single point with band energies, 2 runs (6 atoms, 72 k-points): 4 s (bands at 11 k-points) and 8 s (bands at 78 k-points) on 4 vCPUs (Intel Xeon).", "s-dftd3, D3 dispersion energies at several volumes (6 atoms): 1 s on 4 vCPUs (AMD EPYC).", "Together these used 3.7 vCPU-minutes."]}}